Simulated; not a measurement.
{"formula": "CaNi2O4", "space_group": "C2/m", "property": "band gap and magnetic moments under pressure", "method": {"name": "r²SCAN+U (U = 2.4 eV on Ni), from cells of slightly less and more volume with the shape and atoms relaxed, at 0 K", "program": "dft", "known_error": "In our tests of r²SCAN on nine mostly stiff crystals without moments, the gap's dE/d ln V was on average 1.0 eV from the measured one and its dE/dP 7 meV per GPa, though a soft crystal's error per GPa can be many times that, and those tests say nothing of a magnet's slopes."}, "notes": ["The remaining notes are on the crystal's structure and ground state.", "In our tests on oxides, the gap in r²SCAN with a U missed measured ones by 0.5 eV on average, and was about as often too wide as too narrow.", "r²SCAN+U can choose the wrong magnetic order, or give one to a crystal that really has none."], "caution": "Some of these results are doubtful; see the notes after them.", "structure": {"cell": {"a": 10.256, "b": 6.291, "c": 6.159, "beta": 127.67}, "sites": [["Ca", "4i", 0.3934, 0, 0.6548], ["Ni", "2a", 0, 0, 0], ["Ni", "2c", 0, 0, 0.5], ["Ni", "4e", 0.25, 0.25, 0], ["O", "4i", 0.2259, 0, 0.2151], ["O", "4i", 0.2762, 0, 0.8536], ["O", "8j", 0.0206, 0.1958, 0.7504]], "relaxed_in": "r²SCAN+U (U = 2.4 eV on Ni)", "starting_structure": "a calculated one from the Materials Project"}, "values": {"gap_slope_with_pressure_meV_per_GPa": null, "gap_slope_with_log_volume_eV": null, "least_direct_gap_slope_with_log_volume_eV": null, "log_moment_slope_with_log_volume": null, "hydrostatic_bulk_modulus_GPa": null}, "ground_state": {"method": "r²SCAN+U", "program": "dft", "energy_above_hull_meV_per_atom": 98, "band_gap_eV": 0.26, "magnetic_order": "ferromagnetic"}, "notes_on_the_results": {"notes": ["Under pressure the cell shears or folds, by up to 2.6%, so no slope is given.", "Its elastic constants didn't settle whether the structure is mechanically stable, and these results are for it with its symmetry kept.", "The remaining notes are on the crystal's structure and ground state.", "Another structure of this formula, one from the Materials Project in space group Pnma, lies 88 meV per atom below the crystal."]}, "run_times": {"this_property": ["r²SCAN+U relaxation in a fixed cell, 7 runs (14 atoms, 252 k-points, spin-polarised): from 34 s (2 steps) to 76 s (6 steps) on 16 vCPUs (Intel Xeon), summing to 6.6 min."]}}